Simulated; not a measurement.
{"material": "amorphous Ca₆₈Ti₂₀Fe₁₂", "nominal_atomic_percent": {"Ca": 68.0, "Fe": 12.0, "Ti": 20.0}, "how_its_cells_were_made": "The learned potential PET-OMat-S 1.0 cooled 6 melts of about 100 atoms (starting temperature 1600 to 1700 K) at 18 to 19 K/ps, with its pressure corrected to DFT's, to 45% of their starting temperature, and then to 300 K in a few ps. VASP, in r²SCAN at one k-point, with collinear spin from a ferromagnetic start, then relaxed each glass's atoms and volume at 0 K. So fast a quench leaves more disorder than a real glass has, and the composition may really crystallise or unmix.", "caution": "Some of these results are doubtful; see the notes after them.", "cell": "Number 3 of 6. One cell's values scatter about the glass's.", "atoms_in_the_cell": {"Ca": 68, "Fe": 12, "Ti": 20}, "structure": {"method": "A learned potential's quench, relaxed in r²SCAN by VASP.", "cubic_cell_side_angstrom": 15.091, "positions_angstrom": {"Ca": [[3.61, 7.68, 10.41], [11.04, 11.32, 0.52], [13.31, 5.38, 4.47], [13.71, 13.08, 2.41], [7.14, 9.59, 0.89], [8.58, 10.93, 12.9], [3.74, 9.48, 6.94], [6.15, 5.86, 1.18], [3.46, 13.29, 5.99], [9.97, 7.42, 14.28], [9.06, 0.03, 5.92], [11.01, 2.47, 4.34], [13.25, 9.93, 5.56], [5.68, 14.94, 3.9], [6.37, 10.27, 9.83], [12.3, 5.88, 11.48], [1.1, 2.65, 14.42], [7.67, 2.45, 2.39], [9.88, 0.03, 12.61], [1.29, 7.12, 5.28], [5.43, 4.63, 9.8], [5.75, 2.75, 6.6], [10.08, 5.02, 1.9], [3.87, 2.94, 3.03], [0.68, 11.72, 14.68], [3.24, 12.85, 9.81], [8.05, 1.4, 9.4], [2.63, 14.43, 13.08], [1.05, 10.13, 11.29], [13.76, 15.05, 14.05], [4.88, 1.69, 11.34], [6.6, 11.34, 4.4], [13.79, 2.19, 2.19], [7.64, 13.4, 0.72], [5.15, 1.13, 15.08], [12.14, 12.27, 12.26], [13.32, 8.98, 13.45], [10.72, 0.16, 1.46], [0.38, 12.06, 7.72], [4.11, 12.34, 1.41], [13.51, 5.8, 0.39], [9.46, 10.08, 6.84], [9.68, 12.47, 9.63], [6.64, 7.39, 12.54], [9.15, 4.9, 9.82], [4.85, 5.85, 4.86], [1.81, 0.05, 2.33], [6.48, 13.72, 11.75], [11.2, 8.42, 2.86], [0.69, 5.92, 12.29], [2.62, 8.16, 14.58], [1.33, 11.48, 4.04], [4.03, 4.7, 13.41], [4.56, 10.84, 13.1], [3.93, 8.87, 2.93], [9.72, 8.52, 10.43], [6.59, 13.28, 7.74], [7.86, 7.85, 4.07], [1.72, 5.42, 2.06], [6.83, 7.28, 7.74], [11.43, 6.74, 7.33], [0.09, 7.18, 8.86], [10.56, 12.33, 4.1], [7.89, 3.55, 13.32], [14.8, 8.91, 2.02], [12.76, 10.2, 9.36], [11.66, 3.09, 13.95], [8.7, 4.7, 5.68]], "Fe": [[2.43, 4.97, 9.79], [1.77, 0.03, 7.76], [0.75, 2.01, 6.64], [13.82, 13.01, 5.41], [13.22, 13.24, 9.49], [0.41, 14.4, 9.62], [2.33, 0.75, 10.07], [12.65, 1.9, 8.89], [0.24, 4.25, 9.86], [11.66, 0.73, 6.72], [0.44, 0.76, 11.61], [2.51, 4.02, 5.82]], "Ti": [[2.78, 2.84, 8.43], [0.09, 1.94, 9.07], [15.03, 13.22, 11.46], [0.73, 2.96, 4.54], [12.76, 14.96, 4.87], [12.07, 13.01, 7.13], [0.47, 14.92, 5.4], [11.25, 2.5, 10.62], [1.91, 2.88, 11.18], [11.14, 0.05, 8.86], [10.79, 2.73, 7.67], [13.1, 4.14, 8.96], [13.95, 14.94, 7.64], [0.58, 4.32, 7.36], [13.21, 0.3, 10.72], [4.2, 0.48, 8.37], [13.52, 2.41, 6.46], [2.93, 1.49, 5.93], [13.97, 2.95, 11.47], [3.17, 5.67, 7.62]]}}, "density": {"method": "The volume that VASP's r²SCAN gave after the learned potential's quench.", "known_error": "Against 31 measured amorphous metals it was 3% high on average, and its root-mean-square error in a change was 9%.", "g_per_cm3": 2.1}, "notes_on_the_results": {"caution": ["Some or all of this alloy's cells have partly unmixed, into domains about as wide as a cell. So the values can depend on the cell's size, and needn't be a uniform glass's."]}}